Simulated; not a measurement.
{"formula": "NaGa(SeO4)2", "space_group": "C2/m", "property": "band gap", "method": {"name": "HSE06, without phonons or spin–orbit coupling, but for the values that name the coupling", "program": "dft", "known_error": "In our tests on crystals other than halides to which it gave 4 to 6 eV, HSE06 missed 14 measured band gaps by 0.4 eV on average, nearly always too narrow, and 28 edges of absorption by as much, either way."}, "notes": ["Coordinates of k are in the reciprocal axes of the conventional cell."], "structure": {"cell": {"a": 8.119, "b": 5.392, "c": 7.122, "beta": 92.36}, "sites": [["Na", "2a", 0, 0, 0], ["Ga", "2c", 0, 0, 0.5], ["Se", "4i", 0.3645, 0, 0.7206], ["O", "4i", 0.2369, 0, 0.5341], ["O", "4i", 0.2852, 0, 0.9232], ["O", "8j", 0.0153, 0.2508, 0.296]], "relaxed_in": "r²SCAN", "starting_structure": "a calculated one, made by putting other elements into a structure from the Materials Project or the Crystallography Open Database and relaxing it with the learned potential PET-OMat"}, "values": {"band_gap_eV": 4.77, "gap_type": "indirect", "valence_top_at": "zone-boundary point k = (1, 0, 0)", "conduction_bottom_at": "Γ", "least_direct_gap_eV": 4.99, "least_direct_gap_at": "Γ", "band_gap_with_spin_orbit_eV": 4.77}, "ground_state": {"method": "r²SCAN", "program": "dft", "energy_above_hull_meV_per_atom": 0, "band_gap_eV": 3.48, "magnetic_order": "none"}, "notes_on_the_results": {"notes": ["Spin–orbit coupling doesn't change the gap in r²SCAN on this structure, and so is taken not to change HSE06's."]}, "run_times": {"this_property": ["HSE06 single point with band energies (12 atoms, 45 k-points, bands at 6 k-points): 22 s on 16 vCPUs (Intel Xeon).", "r²SCAN+SOC single point with band energies (12 atoms, 64 k-points, with a search for the band edges over many further k-points): 14 s on 16 vCPUs (Intel Xeon).", "Together these used 9.6 vCPU-minutes.", "Of these, the runs added for a study of the band edges with spin–orbit coupling (methods run: r²SCAN+SOC) used 3.7 vCPU-minutes.", "A calculation may also rest on runs that weren't added for it."]}}